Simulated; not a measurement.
{"formula": "Mg3RhIn3Ge2", "space_group": "P-62m", "property": "plasma frequency and Fermi velocity", "method": {"name": "r²SCAN", "program": "The DFT code and BoltzTraP2 26.3.1", "known_error": "In our tests on 28 metals, its plasma frequencies missed the measured ones by 13% in the median and were mostly too high, most of all in the magnets Fe and FeSn, at 1.7 and 2.6 times the measured."}, "notes": ["BoltzTraP2 interpolated the bands from 629 irreducible k-points. The sums over the Fermi surface are at 300 K, without spin–orbit coupling. The plasma frequency is Drude's, unscreened. All electrons are taken to have one mean free path λ, which isn't calculated. Correlations that make electrons heavier are left out."], "values": {"plasma_frequency_eV": 4.96, "rms_fermi_velocity_1e5_m_per_s": 8.11, "resistivity_times_mean_free_path_1e-16_ohm_m2": 17.1, "lowest_plasma_frequency_eV": 4.11, "highest_plasma_frequency_eV": 6.32, "resistivity_times_mean_free_path_along_best_axis_1e-16_ohm_m2": 11.5, "resistivity_times_mean_free_path_along_worst_axis_1e-16_ohm_m2": 22.6}, "structure": {"cell": {"a": 7.324, "c": 3.923}, "sites": [["Mg", "3f", 0.3838, 0, 0], ["Rh", "1a", 0, 0, 0], ["In", "3g", 0.7439, 0, 0.5], ["Ge", "2d", "1/3", "2/3", 0.5]], "relaxed_in": "r²SCAN", "starting_structure": "a calculated one from the Alexandria database"}, "ground_state": {"method": "r²SCAN", "program": "dft", "energy_above_hull_meV_per_atom": 102, "magnetic_order": "none"}, "notes_on_the_results": {"notes": ["The plasma frequency is 4.11 eV in the ab plane and 6.32 along c, with a root mean square of 4.96. On their own k-mesh, these sums have 0.29 states per eV and atom at the Fermi level.", "The resistivity times λ is 22.6 × 10⁻¹⁶ Ω m² in the ab plane and 11.5 along c, with a harmonic mean of 17.1."]}, "run_times": {"this_property": ["r²SCAN single point with band energies, 2 runs (9 atoms, 270 k-points): 19 s (bands at 56 k-points) and 26 s (bands at 108 k-points) on 4 vCPUs (AMD EPYC).", "r²SCAN single point with band energies, 5 runs (9 atoms, 270 k-points): from 14 s (bands at 252 k-points) to 26 s (bands at 320 k-points) on 16 vCPUs, summing to 1.8 min.", "BoltzTraP2, band interpolation and Boltzmann transport, 4 runs (9 atoms, 4 bands): from 10 s (56 irreducible k-points) to 12 s (629 irreducible k-points) on 4 vCPUs (AMD EPYC), summing to 43 s.", "Together these used 34 vCPU-minutes."]}}